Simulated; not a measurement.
{"formula": "FeCo5", "space_group": "C2/m", "property": "relaxed structure and formation energy", "method": {"name": "r²SCAN", "program": "dft", "known_error": "On magnetic metals in our tests, it missed measured formation enthalpies by 0.08 eV per atom and volumes by 2% on average. Its competing phases and elements may have used one too. Put on one zero, their energies agreed within 0.13 meV per atom in nine of ten, but about one magnetic run in fifty ended in another state."}, "notes": ["A learned potential took the relaxation's first steps, and DFT finished it. No distortion of lower symmetry was looked for, except any that an order of spins or orbitals brings, so the crystal may be unstable against one.", "The hull is built from a list of measured and predicted phases of these elements, in the same method. Most of those were relaxed by a learned potential and then loosely by DFT, which in a few left the potential's cell as it was.", "In our tests the cohesive energies of 22 transition metals missed by 0.4 eV per atom on average, and a compound carries its elements' errors in proportion.", "The states at the Fermi level are averaged over about 0.1 eV.", "A label such as Co1 counts that element's sites, in the structure's order.", "The formation energy is relative to ferromagnetic bcc Fe and ferromagnetic fcc Co (lower in r²SCAN than its usual form).", "r²SCAN puts the magnetic metals Cr, Fe and Co too low in energy beside many of their compounds, so one that has been made can seem unstable, most of all where that element is among its competing phases. In our tests, the formation energies of CoSb, Co₂P, Zr₂Co, HfCo₂, FeGe, FeSi and Cr₃Si lay about 0.1 to 0.2 eV per atom above measured ones, but those of Pt's alloys with Cr or Fe (CrPt₃, FePt, FePt₃ and Fe₃Pt) lay about as far below.", "r²SCAN can give a metal moments that are too large, or that the real one lacks, and can choose the wrong order."], "values": {"formation_energy_eV_per_atom": -0.002, "energy_above_hull_meV_per_atom": 71, "cohesive_energy_eV_per_atom": 4.72, "band_gap_eV": 0.0, "states_at_fermi_level_per_eV_per_atom": 0.69, "unenhanced_sommerfeld_coefficient_mJ_per_K2_per_mol_of_atoms": 1.63, "density_g_per_cm3": 8.83, "volume_Å3_per_atom": 10.98, "magnetic_order": "ferromagnetic", "kind_of_order_is_decided_in_this_method": true, "net_moment_μB_per_formula_unit": 11.86, "dimensions_of_bonding": 3, "is_polar": false, "nearest_neighbours_Å": {"Co–Co": 2.48, "Fe–Co": 2.49}, "neighbours": {"Fe": "12 Co (6 at 2.49 and 6 at 2.50 Å) [cuboctahedron]", "Co1": "10 Co (2 at 2.48, 4 at 2.49 and 4 at 2.51 Å) and 2 Fe at 2.49 Å [cuboctahedron]", "Co2": "9 Co (6 at 2.49 and 3 at 2.50 Å) and 3 Fe (2 at 2.49 and 1 at 2.50 Å) [cuboctahedron]", "Co3": "10 Co at 2.48 to 2.54 Å and 2 Fe at 2.50 Å [cuboctahedron]"}, "lowest_mixture_of_other_formulas": [{"formula": "Co", "share_of_atoms": 0.611}, {"formula": "Fe3Co4", "space_group": "I4/mmm", "share_of_atoms": 0.389, "formation_energy_eV_per_atom": -0.189, "structure_is_from": "Alexandria"}], "energy_above_that_mixture_meV_per_atom": 71}, "structure": {"cell": {"a": 4.32, "b": 7.504, "c": 4.314, "beta": 109.56}, "sites": [["Fe", "2a", 0, 0, 0], ["Co", "2d", 0, 0.5, 0.5], ["Co", "4g", 0, 0.3337, 0], ["Co", "4h", 0, 0.169, 0.5]], "relaxed_in": "r²SCAN", "before_relaxation": {"source": "a calculated one from the Alexandria database", "space_group": "C2/m", "cell": {"a": 4.328, "b": 7.51, "c": 4.322, "beta": 109.48}, "sites": [["Fe", "2a", 0, 0, 0], ["Co", "2d", 0, 0.5, 0.5], ["Co", "4g", 0, 0.3338, 0], ["Co", "4h", 0, 0.1691, 0.5]]}}, "notes_on_the_results": {"notes": ["Another structure of this formula, one from Alexandria in space group Cmmm, lies 12 meV per atom below the crystal. That structure has a formation energy of −0.014 eV per atom and 11.0 Å³ per atom, and is listed with 6 atoms in its primitive cell. On its own mesh of k-points, that structure's gap is zero in r²SCAN."]}, "run_times": {"relaxation_and_ground_state": ["The learned potential PET-OMat, first guess at the structure, which DFT may not use (6 atoms): 8 s on 4 vCPUs (Intel Xeon).", "r²SCAN single point, 9 runs (6 atoms): from 12 s (135 k-points, spin-polarised) to 40 s (9×9×9 k-mesh, spin-polarised, light settings) on 4 vCPUs (AMD EPYC), summing to 3.9 min.", "r²SCAN single point, 26 runs (spin-polarised): from 10 s (6 atoms, 800 k-points, light settings) to 33 s (12 atoms, 400 k-points, light settings) on 16 vCPUs (AMD EPYC), summing to 7.7 min.", "r²SCAN relaxation, 5 runs (spin-polarised): from 12 s (6 atoms, 576 k-points, 5 steps) to 41 s (12 atoms, 300 k-points, 7 steps) on 16 vCPUs (AMD EPYC), summing to 2.2 min.", "r²SCAN single point, with its SCF unconverged, 2 runs (6 atoms, 9×9×9 k-mesh, spin-polarised, light settings): 4.3 to 5.1 min each on 4 vCPUs (AMD EPYC).", "r²SCAN single point, 3 runs (spin-polarised, light settings): from 1.7 min (6 atoms, 9×9×9 k-mesh) to 4.3 min (12 atoms, 400 k-points) on 16 vCPUs (AMD EPYC), summing to 7.8 min.", "r²SCAN single point with band energies, 2 runs (6 atoms, 1,440 k-points, bands at 470 k-points, spin-polarised): 25 to 30 s each on 16 vCPUs (AMD EPYC).", "Together these used 5.8 vCPU-hours."]}}